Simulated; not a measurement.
{"formula": "CaPdP2O7", "space_group": "Imma", "property": "Seebeck coefficient against doping and temperature", "of": {"carriers": "holes"}, "method": {"name": "Boltzmann equation at a constant relaxation time, on HSE06's bands with spin–orbit coupling, as our own script fitted them to its levels and r²SCAN's", "program": "The DFT code and BoltzTraP2 26.3.1", "known_error": "In our tests on 16 doped crystals with gaps under 1 eV in r²SCAN, it missed 66 measured coefficients by 20 μV/K in the median, and nine in ten by under 70."}, "notes": ["BoltzTraP2 interpolated the bands from 351 k-points that symmetry leaves distinct, and misses further points near the edges by about 1 meV.", "Each mass is that of one parabolic band with as many holes and the same conductivity or Seebeck coefficient.", "While one sign of carrier conducts, the coefficient depends on how the relaxation time changes with energy, and not on its length. The second set of values has scattering in proportion to the density of states, which in doped crystals missed measurements by more, nearly always falling short, and sometimes had the wrong sign.", "The highest power factor is sought among the dopings of 10¹⁷ to 10²¹ per cm³ that give the coefficient the carriers' own sign, and leave the Fermi level within 0.5 eV of the gap.", "Doping only moves the Fermi level in the static crystal's bands, which is crude at 10²¹ per cm³. Phonon drag and polarons are left out, and whether the crystal can be so doped or so heated isn't calculated."], "caution": "Some of these results are doubtful; see the notes after them.", "values": {"net_doping_per_cm3": [1e+18, 1e+19, 1e+20, 1e+21], "seebeck_coefficient_microvolt_per_K": {"300 K": [669, 471, 270, 54], "600 K": [700, 501, 301, 86], "900 K": [716, 518, 318, 106]}, "seebeck_coefficient_with_scattering_by_density_of_states_microvolt_per_K": {"300 K": [705, 507, 308, 84], "600 K": [738, 539, 339, 118], "900 K": [753, 554, 354, 138]}, "seebeck_coefficient_by_axis_microvolt_per_K": {"a": {"300 K": [669, 471, 270, 54], "600 K": [700, 501, 301, 86], "900 K": [716, 518, 318, 106]}, "b": {"300 K": [575, 376, 172, -67], "600 K": [604, 405, 202, -48], "900 K": [619, 420, 218, -28]}, "c": {"300 K": [567, 368, 165, -73], "600 K": [600, 401, 198, -51], "900 K": [616, 417, 215, -30]}}, "conductivity_over_relaxation_time_1e18_per_ohm_m_s": {"300 K": [0.031, 0.31, 3.0, 30], "600 K": [0.03, 0.3, 3.0, 29], "900 K": [0.029, 0.29, 2.9, 28]}, "conductivity_over_relaxation_time_by_axis_1e18_per_ohm_m_s": {"a": {"300 K": [0.091, 0.91, 9.1, 89], "600 K": [0.089, 0.89, 8.9, 87], "900 K": [0.088, 0.88, 8.7, 84]}, "b": {"300 K": [0.00011, 0.0011, 0.0095, 0.016], "600 K": [5.1e-05, 0.00051, 0.0046, 0.013], "900 K": [3.2e-05, 0.00032, 0.0029, 0.01]}, "c": {"300 K": [7.2e-05, 0.00071, 0.006, 0.009], "600 K": [3.2e-05, 0.00031, 0.0028, 0.0075], "900 K": [1.9e-05, 0.00019, 0.0017, 0.0061]}}, "fermi_level_below_the_valence_band_top_eV": {"300 K": [-0.15, -0.09, -0.03, 0.09], "600 K": [-0.33, -0.21, -0.09, 0.09], "900 K": [-0.52, -0.34, -0.16, 0.09]}, "conductivity_mass_in_electron_masses": {"300 K": [0.92, 0.92, 0.93, 0.95], "600 K": [0.94, 0.94, 0.95, 0.98], "900 K": [0.97, 0.97, 0.97, 1.0]}, "seebeck_mass_in_electron_masses": {"300 K": [3.9, 3.9, 3.7, 1.8], "600 K": [2.5, 2.5, 2.4, 1.5], "900 K": [1.9, 1.9, 1.8, 1.3]}, "highest_power_factor_over_relaxation_time_1e10_W_per_m_K2_s": {"300 K": 27, "600 K": 37, "900 K": 43}, "doping_at_that_power_factor_per_cm3": {"300 K": 3e+20, "600 K": 4e+20, "900 K": 4e+20}, "seebeck_coefficient_at_that_power_factor_microvolt_per_K": {"300 K": 187, "600 K": 187, "900 K": 187}, "gap_of_these_bands_eV": 2.38}, "structure": {"cell": {"a": 5.873, "b": 12.963, "c": 7.26}, "sites": [["Ca", "4a", 0, 0, 0], ["Pd", "4c", 0.25, 0.25, 0.25], ["P", "8h", 0, 0.1398, 0.5616], ["O", "4e", 0, 0.25, 0.6632], ["O", "8h", 0, 0.0574, 0.7031], ["O", "16j", 0.2192, 0.1374, 0.4434]], "relaxed_in": "r²SCAN", "starting_structure": "a calculated one from the Materials Cloud three-dimensional crystals database, as copied in the data set Massive Atomic Diversity"}, "ground_state": {"method": "r²SCAN", "program": "dft", "energy_above_hull_meV_per_atom": 0, "magnetic_order": "none"}, "notes_on_the_results": {"notes": ["The bands are r²SCAN's, corrected by a fit to HSE06's own levels at 36 k-points. Near the edges the fit misses a point that is left out of it by about 1 meV, on average.", "The bands have a gap of 2.38 eV, against a gap of 0.77 eV in r²SCAN with spin–orbit coupling.", "Within 0.3 eV of their top, the valence bands have maxima at the zone-boundary point k = (0, 1, 0) (one valley). Here k is in the reciprocal axes of the conventional cell. Valleys with a barrier of under 15 meV between them count as one.", "The values without an axis are for grains of all orientations side by side. It can conduct under 5% as well along b and along c as it does at best, so the coefficient there is of little use.", "The remaining notes are on the crystal's structure and ground state.", "In our tests on compounds of Rh, Ir, Pd, Pt or Au with oxygen or a halogen, so narrow a gap in r²SCAN was typically 45 to 65% narrower than HSE06's, which may itself be too wide."]}, "run_times": {"this_property": ["r²SCAN+SOC single point with band energies, 8 runs (22 atoms, 72 k-points): from 15 s (bands at 30 k-points) to 54 s (bands at 83 k-points) on 16 vCPUs (AMD EPYC), summing to 4.7 min.", "Gaussian-process model of a hybrid's correction to the bands, 3 runs: 1 s each on 4 vCPUs (Intel Xeon), summing to 3 s.", "HSE06+SOC single point with band energies, 3 runs (22 atoms, 16 k-points, light settings): from 1.7 min (bands at 9 k-points) to 1.9 min (bands at 12 k-points) on 16 vCPUs (AMD EPYC), summing to 5.3 min.", "BoltzTraP2, band interpolation and Boltzmann transport (22 atoms, 3 bands, 351 irreducible k-points): 3 s on 4 vCPUs (Intel Xeon).", "BoltzTraP2, band interpolation and search for valleys (22 atoms, 3 bands, 351 irreducible k-points): 2 s on 4 vCPUs (Intel Xeon).", "Together these used 2.7 vCPU-hours."]}}